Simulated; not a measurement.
{"formula": "InS", "space_group": "P-6m2", "property": "Seebeck coefficient against doping and temperature", "of": {"carriers": "holes"}, "method": {"name": "Boltzmann equation at a constant relaxation time, on r²SCAN's bands with spin–orbit coupling and without rVV10", "program": "The DFT code and BoltzTraP2 26.3.1", "known_error": "In our only tests with gaps over 1 eV in r²SCAN, on three oxides and TiCoSb, whose gaps reach 2.2 eV, it fell short of all 14 measured coefficients, typically by a third. Our checks add no k-points between the lines that a note describes, so a value can occasionally be off by several times what they show, above all where many bands cross near an edge, as in a supercell."}, "notes": ["Each mass is that of one parabolic band with as many holes and the same conductivity or Seebeck coefficient.", "The values without an axis are for grains of all orientations side by side.", "While one sign of carrier conducts, the coefficient depends on how the relaxation time changes with energy, and not on its length. The second set of values has scattering in proportion to the density of states, which in doped crystals missed measurements by more, nearly always falling short, and sometimes had the wrong sign.", "The highest power factor is sought among the dopings of 10¹⁷ to 10²¹ per cm³ that give the coefficient the carriers' own sign, and leave the Fermi level within 0.5 eV of the gap.", "Doping only moves the Fermi level in the static crystal's bands, which is crude at 10²¹ per cm³. Phonon drag and polarons are left out, and whether the crystal can be so doped or so heated isn't calculated.", "The remaining notes are on the crystal's structure and ground state.", "The gap in r²SCAN+rVV10 is typically 20 to 30% too narrow, by our tests."], "structure": {"cell": {"a": 3.869, "c": 16.24}, "sites": [["In", "2g", 0, 0, 0.0859], ["In", "2h", "1/3", "2/3", 0.4141], ["S", "2g", 0, 0, 0.3421], ["S", "2i", "2/3", "1/3", 0.1579]], "relaxed_in": "r²SCAN+rVV10", "starting_structure": "a guess, made by putting other elements into another crystal's structure, and relaxing or resizing it with learned potentials"}, "values": {"net_doping_per_cm3": [1e+18, 1e+19, 1e+20, 1e+21], "seebeck_coefficient_microvolt_per_K": {"300 K": [464, 270, 103, 29], "600 K": [555, 358, 173, 49], "900 K": [608, 411, 220, 70]}, "seebeck_coefficient_with_scattering_by_density_of_states_microvolt_per_K": {"300 K": [416, 223, 66, 14], "600 K": [504, 307, 127, 19], "900 K": [550, 358, 170, 28]}, "seebeck_coefficient_by_axis_microvolt_per_K": {"a": {"300 K": [483, 288, 121, 36], "600 K": [583, 386, 200, 68], "900 K": [641, 445, 253, 98]}, "c": {"300 K": [461, 266, 99, 27], "600 K": [549, 352, 167, 41], "900 K": [600, 402, 211, 58]}}, "conductivity_over_relaxation_time_1e18_per_ohm_m_s": {"300 K": [0.066, 0.65, 5.7, 37], "600 K": [0.057, 0.56, 5.2, 36], "900 K": [0.05, 0.5, 4.8, 35]}, "conductivity_over_relaxation_time_by_axis_1e18_per_ohm_m_s": {"a": {"300 K": [0.014, 0.14, 1.4, 16], "600 K": [0.014, 0.14, 1.5, 16], "900 K": [0.015, 0.15, 1.5, 16]}, "c": {"300 K": [0.17, 1.7, 14, 79], "600 K": [0.14, 1.4, 13, 78], "900 K": [0.12, 1.2, 11, 73]}}, "undoped_seebeck_coefficient_microvolt_per_K": {"600 K": -418, "900 K": -289}, "undoped_seebeck_coefficient_with_scattering_by_density_of_states_microvolt_per_K": {"600 K": -995, "900 K": -673}, "undoped_seebeck_coefficient_by_axis_microvolt_per_K": {"a": {"600 K": -894, "900 K": -606}, "c": {"600 K": 33, "900 K": 33}}, "undoped_conductivity_over_relaxation_time_1e18_per_ohm_m_s": {"600 K": 2.2e-05, "900 K": 0.0022}, "undoped_conductivity_over_relaxation_time_by_axis_1e18_per_ohm_m_s": {"a": {"600 K": 1.6e-05, "900 K": 0.0016}, "c": {"600 K": 3.4e-05, "900 K": 0.0032}}, "undoped_carriers_of_each_sign_per_cm3": {"600 K": 120000000000000.0, "900 K": 1.2e+16}, "fermi_level_below_the_valence_band_top_eV": {"300 K": [-0.08, -0.01, 0.08, 0.36], "600 K": [-0.21, -0.09, 0.05, 0.36], "900 K": [-0.37, -0.19, 0.01, 0.34]}, "conductivity_mass_in_electron_masses": {"300 K": [0.43, 0.43, 0.49, 0.76], "600 K": [0.5, 0.5, 0.54, 0.77], "900 K": [0.56, 0.57, 0.59, 0.81]}, "seebeck_mass_in_electron_masses": {"300 K": [0.8, 0.8, 0.8, 0.97], "600 K": [0.81, 0.81, 0.81, 0.82], "900 K": [0.81, 0.81, 0.82, 0.8]}, "highest_power_factor_over_relaxation_time_1e10_W_per_m_K2_s": {"300 K": 6.5, "600 K": 16, "900 K": 26}, "doping_at_that_power_factor_per_cm3": {"300 K": 5e+19, "600 K": 1e+20, "900 K": 2e+20}, "seebeck_coefficient_at_that_power_factor_microvolt_per_K": {"300 K": 148, "600 K": 149, "900 K": 157}, "gap_of_these_bands_eV": 1.24}, "ground_state": {"method": "r²SCAN+rVV10", "program": "dft", "energy_above_hull_meV_per_atom": 14, "magnetic_order": "none"}, "notes_on_the_results": {"notes": ["The bands have a gap of 1.24 eV, against a gap of 1.24 eV without spin–orbit coupling.", "The sums count the calculated bands' states within 1.2 eV of the band edges, with BoltzTraP2's limit on the Fermi function's argument (fd._FD_XMAX) set to 60. For the second set, our script finds the mean squared velocity at each energy in bins of 0.005 meV, on up to eight randomly shifted k-meshes.", "BoltzTraP2 interpolated the bands from 166 k-points that symmetry leaves distinct, and misses further points near the edges by about 1 meV. The crystal's lattice planes lie up to 16.2 Å apart, so each k-point near a band edge was put on a line of 12 across the zone, at right angles to those planes. As a check, the sums were repeated with lines of half as many, and with a Fourier series that is smoother from one line to the next, each time with other random shifts. That changes the given tables of Seebeck coefficients and conductivities by 4% or less, with a coefficient's size taken as at least 86 μV/K and at most 500.", "The undoped values hang on the gap, and the coefficient above all on the assumption that electrons and holes have the same relaxation time. At 600 and 900 K they hold only for a perfect crystal, since a real one's defects can outnumber so few carriers. At 300 K so few carriers cross the gap that they aren't given.", "The remaining notes are on the crystal's structure and ground state.", "The crystal lies 14 meV per atom above another structure of this formula, a measured one (COD 1540925) in space group Pnnm."]}, "run_times": {"this_property": ["r²SCAN single point, 2 runs (8 atoms): 7 s (72 k-points) and 17 s (300 k-points) on 4 vCPUs (AMD EPYC).", "r²SCAN single point with band energies, 2 runs (8 atoms, 72 k-points): 10 s (bands at 3 k-points) and 18 s (bands at 56 k-points) on 4 vCPUs (AMD EPYC).", "r²SCAN+SOC single point with band energies, 3 runs (8 atoms, 72 k-points): from 13 s (bands at 28 k-points) to 26 s (bands at 23 k-points) on 16 vCPUs (Intel Xeon), summing to 53 s.", "r²SCAN+SOC single point with band energies (8 atoms, 72 k-points, bands at 103 k-points): 1.7 min on 4 vCPUs (Intel Xeon).", "BoltzTraP2, band interpolation and Boltzmann transport, 3 runs (8 atoms, 10 bands): from 22 s (166 irreducible k-points) to 30 s (136 irreducible k-points) on 4 vCPUs (AMD EPYC), summing to 75 s.", "Together these used 29 vCPU-minutes."]}}